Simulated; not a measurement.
{"formula": "Cr3O(PO4)3", "space_group": "P2_1/m", "property": "band gap", "method": {"name": "HSE06, without phonons or spin–orbit coupling", "program": "dft", "known_error": "In our tests HSE06 and r²SCAN disagreed on which magnets are half-metals, as on Co₂MnSi and Co₂FeSi, and we have no test of one spin's gap against measurement."}, "notes": ["HSE06 exaggerates a metal's splitting of the spins, and can make a half-metal of one that really has no such gap, or no moments.", "The calculation keeps the crystal's symmetry, so it could miss a gap that needs orbitals or charges to order, or atoms to pair.", "The remaining notes are on the crystal's structure and ground state.", "r²SCAN+U can choose the wrong magnetic order, or give one to a crystal that really has none."], "caution": "The crystal's structure or ground state is in some doubt; see the notes after the results.", "values": {"band_gap_eV": 0.0, "gap_of_one_spin_eV": 4.45, "sizes_of_the_largest_moments_within_atomic_spheres_μB": {"Cr": 2.34, "O": 0.2}}, "structure": {"cell": {"a": 7.3, "b": 6.212, "c": 10.343, "beta": 99.59}, "sites": [["Cr", "2a", 0, 0, 0], ["Cr", "2e", 0.2304, 0.25, 0.5509], ["Cr", "2e", 0.6395, 0.25, 0.8093], ["P", "2e", 0.2621, 0.25, 0.2277], ["P", "2e", 0.2989, 0.25, 0.8738], ["P", "2e", 0.7859, 0.25, 0.5261], ["O", "2e", 0.0831, 0.25, 0.1182], ["O", "2e", 0.2012, 0.25, 0.3615], ["O", "2e", 0.347, 0.25, 0.7329], ["O", "2e", 0.5033, 0.25, 0.9472], ["O", "2e", 0.6654, 0.25, 0.6343], ["O", "2e", 0.8623, 0.25, 0.9065], ["O", "2e", 0.9915, 0.25, 0.5904], ["O", "4f", 0.1958, 0.0473, 0.9007], ["O", "4f", 0.2665, 0.5508, 0.5582], ["O", "4f", 0.3736, 0.0533, 0.2023]], "relaxed_in": "r²SCAN+U (U = 1 eV on Cr)", "starting_structure": "a calculated one from the Alexandria database"}, "ground_state": {"method": "r²SCAN+U", "program": "dft", "energy_above_hull_meV_per_atom": 72, "band_gap_eV": 0.0, "magnetic_order": "ferromagnetic"}, "notes_on_the_results": {"notes": ["It is a half-metal in HSE06: the minority spin has a gap of 4.45 eV, with the Fermi level about 0.9 eV above the gap's lower edge.", "In r²SCAN+U it is a half-metal too.", "The remaining notes are on the crystal's structure and ground state.", "The ground state's Fermi level lies about 0.9 eV below a gap of about 1.0 eV, with 4 holes between them for every 38 atoms.", "The crystal comes out as a metal with its U, which suits insulators: a U favours moments, and an order of charges or orbitals that would open a gap can be missed."]}, "run_times": {"this_property": ["HSE06 single point with band energies, 2 runs (38 atoms, 36 k-points, bands at 10 k-points, spin-polarised): 2.0 to 2.1 min each on 32 vCPUs (AMD EPYC).", "PBEsol+U single point, 6 runs (38 atoms, 8 k-points, spin-polarised): 20 to 27 s each on 4 vCPUs (AMD EPYC), summing to 2.5 min.", "PBEsol+U search for the lowest filling of the orbitals (38 atoms, 8 k-points, spin-polarised, light settings): 4.0 min on 4 vCPUs (AMD EPYC).", "Together these used 2.7 vCPU-hours."]}}